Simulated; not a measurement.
{"series": "Ions by the loss of NEt2 from M(NEt2)3, in the gas", "what_changes": "the central atom, M", "about": "These values are gathered from the members' own records, and the series may have further members that aren't given here. A pair of members is compared in the methods that have both. The methods disagree on it if two put it in opposite orders, each by more than any stated margin, and it's otherwise too close to tell if one is within that margin. Signs are counted likewise. A percentage is null where the mean size is within the margin. Agreement between methods doesn't show that they're right.", "quantities": [{"quantity": "the threshold at 0 K of dissociative attachment, with the electron on what is lost, in eV", "methods_and_checks": ["A threshold is the least energy that an electron has to bring for the parts at rest, with no barrier or resonance calculated, and a negative one means that the step gives out energy. Single points in PySCF, in a triple-zeta basis with diffuse functions (quadruple zeta for CCSD(T)), on ωB97X-D3(BJ) structures, with a shared spin–orbit shift and, unless the value is vertical, zero-point energy. A member may never have been made. Each ion has the lowest form that any start reached. Other isomers weren't searched for, and may lie lower. Thresholds of attachment aren't checked against measurements."], "members": [{"member": "e⁻ + Hf(NEt2)3 → Hf(NEt2)2 + NEt2⁻", "ωB97M-V": 3.17, "PBE0-D3(BJ)": 3.37, "r²SCAN-D4": 3.52, "B2GP-PLYP-D3(BJ)": 3.3}, {"member": "e⁻ + Nb(NEt2)3 → Nb(NEt2)2 + NEt2⁻", "ωB97M-V": 2.64, "PBE0-D3(BJ)": 2.54, "r²SCAN-D4": 2.4, "B2GP-PLYP-D3(BJ)": 2.69}, {"member": "e⁻ + Ta(NEt2)3 → Ta(NEt2)2 + NEt2⁻", "ωB97M-V": 2.96, "PBE0-D3(BJ)": 2.94, "r²SCAN-D4": 2.8, "B2GP-PLYP-D3(BJ)": 3.11}, {"member": "e⁻ + Al(NEt2)3 → Al(NEt2)2 + NEt2⁻", "ωB97M-V": 3.43, "PBE0-D3(BJ)": 3.16, "r²SCAN-D4": 3.01, "B2GP-PLYP-D3(BJ)": 3.3}, {"member": "e⁻ + Ga(NEt2)3 → Ga(NEt2)2 + NEt2⁻", "ωB97M-V": 2.52, "PBE0-D3(BJ)": 2.4, "r²SCAN-D4": 2.21, "B2GP-PLYP-D3(BJ)": 2.56}], "agreement": {"margin": 0.05, "all methods": {"on_each_member's_sign": {"agree": 5, "disagree": 0}, "on_each_pair's_order": {"agree": 9, "disagree": 1}}, "PBE0-D3(BJ) against ωB97M-V": {"on_each_member's_sign": {"agree": 5, "disagree": 0}, "on_each_pair's_order": {"agree": 9, "disagree": 1}, "mean_difference": -0.062, "mean_absolute_difference_as_percent_of_the_mean_size": 4.8, "mean_absolute_difference_in_changes_between_members_as_percent_of_their_mean_size": 44.3}, "r²SCAN-D4 against ωB97M-V": {"on_each_member's_sign": {"agree": 5, "disagree": 0}, "on_each_pair's_order": {"agree": 9, "disagree": 1}, "mean_difference": -0.156, "mean_absolute_difference_as_percent_of_the_mean_size": 10.1, "mean_absolute_difference_in_changes_between_members_as_percent_of_their_mean_size": 71.9}, "B2GP-PLYP-D3(BJ) against ωB97M-V": {"on_each_member's_sign": {"agree": 5, "disagree": 0}, "on_each_pair's_order": {"agree": 9, "disagree": 0, "too_close_to_tell": 1}, "mean_difference": 0.048, "mean_absolute_difference_as_percent_of_the_mean_size": 3.4, "mean_absolute_difference_in_changes_between_members_as_percent_of_their_mean_size": 27.7}}}, {"quantity": "the threshold at 0 K of dissociative ionisation, in eV", "methods_and_checks": ["A threshold is the least energy that an electron has to bring for the parts at rest, with no barrier or resonance calculated, and a negative one means that the step gives out energy. Single points in PySCF, in a triple-zeta basis with diffuse functions (quadruple zeta for CCSD(T)), on ωB97X-D3(BJ) structures, with a shared spin–orbit shift and, unless the value is vertical, zero-point energy. A member may never have been made. Each ion has the lowest form that any start reached. Other isomers weren't searched for, and may lie lower. The check that follows covers only the members that are marked as within it. On 16 measured thresholds of dissociative ionisation (of halomethanes, three hydrides and three carbonyls), ωB97M-V is off by a mean of 0.25 eV (2.1%), which passes the limit of 3% that was set beforehand, as do its trends."], "members": [{"member": "e⁻ + Hf(NEt2)3 → Hf(NEt2)2⁺ (rearranged) + NEt2 + 2 e⁻", "note": "Hf(NEt2)2⁺ has 2 new Hf–C contacts at a bonding distance (2.66 Å). So this value isn't comparable with an intact ion's.", "ωB97M-V": 9.04, "PBE0-D3(BJ)": 8.9, "r²SCAN-D4": 8.84, "B2GP-PLYP-D3(BJ)": 9.09}, {"member": "e⁻ + Nb(NEt2)3 → Nb(NEt2)2⁺ (rearranged) + NEt2 + 2 e⁻", "note": "Nb(NEt2)2⁺ has 1 new Nb–C contact at a bonding distance (2.66 Å). So this value isn't comparable with an intact ion's.", "ωB97M-V": 8.78, "PBE0-D3(BJ)": 8.58, "r²SCAN-D4": 8.42, "B2GP-PLYP-D3(BJ)": 8.72}, {"member": "e⁻ + Ta(NEt2)3 → Ta(NEt2)2⁺ (rearranged) + NEt2 + 2 e⁻", "note": "Ta(NEt2)2⁺ has 2 new Ta–C contacts at a bonding distance (2.65 Å). So this value isn't comparable with an intact ion's. The triplet of Ta(NEt2)2⁺ lies too close to its singlet to be sure of its spin. In ωB97M-V, Ta(NEt2)2⁺ is a mixture of spins (⟨S²⟩ is 0.76, against 0.00 for a pure singlet), and no energy is corrected for that.", "ωB97M-V": 9.13, "PBE0-D3(BJ)": 8.9, "r²SCAN-D4": 8.81, "B2GP-PLYP-D3(BJ)": 9.28}, {"member": "e⁻ + Al(NEt2)3 → Al(NEt2)2⁺ + NEt2 + 2 e⁻", "ωB97M-V": 9.4, "PBE0-D3(BJ)": 9.22, "r²SCAN-D4": 9.19, "B2GP-PLYP-D3(BJ)": 9.46}, {"member": "e⁻ + Ga(NEt2)3 → Ga(NEt2)2⁺ + NEt2 + 2 e⁻", "ωB97M-V": 8.76, "PBE0-D3(BJ)": 8.57, "r²SCAN-D4": 8.49, "B2GP-PLYP-D3(BJ)": 8.79}], "agreement": {"margin": 0.05, "all methods": {"on_each_member's_sign": {"agree": 5, "disagree": 0}, "on_each_pair's_order": {"agree": 8, "disagree": 0, "too_close_to_tell": 2}}, "PBE0-D3(BJ) against ωB97M-V": {"on_each_member's_sign": {"agree": 5, "disagree": 0}, "on_each_pair's_order": {"agree": 8, "disagree": 0, "too_close_to_tell": 2}, "mean_difference": -0.188, "mean_absolute_difference_as_percent_of_the_mean_size": 2.1, "mean_absolute_difference_in_changes_between_members_as_percent_of_their_mean_size": 12.3}, "r²SCAN-D4 against ωB97M-V": {"on_each_member's_sign": {"agree": 5, "disagree": 0}, "on_each_pair's_order": {"agree": 8, "disagree": 0, "too_close_to_tell": 2}, "mean_difference": -0.272, "mean_absolute_difference_as_percent_of_the_mean_size": 3.0, "mean_absolute_difference_in_changes_between_members_as_percent_of_their_mean_size": 26.4}, "B2GP-PLYP-D3(BJ) against ωB97M-V": {"on_each_member's_sign": {"agree": 5, "disagree": 0}, "on_each_pair's_order": {"agree": 9, "disagree": 0, "too_close_to_tell": 1}, "mean_difference": 0.046, "mean_absolute_difference_as_percent_of_the_mean_size": 0.8, "mean_absolute_difference_in_changes_between_members_as_percent_of_their_mean_size": 27.6}}}, {"quantity": "the threshold at 0 K of dissociative attachment, with the electron on what remains, in eV", "methods_and_checks": ["A threshold is the least energy that an electron has to bring for the parts at rest, with no barrier or resonance calculated, and a negative one means that the step gives out energy. Single points in PySCF, in a triple-zeta basis with diffuse functions (quadruple zeta for CCSD(T)), on ωB97X-D3(BJ) structures, with a shared spin–orbit shift and, unless the value is vertical, zero-point energy. A member may never have been made. Each ion has the lowest form that any start reached. Other isomers weren't searched for, and may lie lower. Thresholds of attachment aren't checked against measurements."], "members": [{"member": "e⁻ + Hf(NEt2)3 → Hf(NEt2)2⁻ + NEt2", "note": "In the reference determinant of B2GP-PLYP-D3(BJ), Hf(NEt2)2⁻ is a mixture of spins (⟨S²⟩ is 0.90, against 0.75 for a pure doublet), which makes B2GP-PLYP-D3(BJ) less sure.", "ωB97M-V": 3.8, "PBE0-D3(BJ)": 3.77, "r²SCAN-D4": 3.75, "B2GP-PLYP-D3(BJ)": 4.0}, {"member": "e⁻ + Nb(NEt2)3 → Nb(NEt2)2⁻ + NEt2", "note": "In the reference determinant of B2GP-PLYP-D3(BJ), Nb(NEt2)2⁻ is a mixture of spins (⟨S²⟩ is 2.73, against 2.00 for a pure triplet), which makes B2GP-PLYP-D3(BJ) less sure.", "ωB97M-V": 2.99, "PBE0-D3(BJ)": 3.01, "r²SCAN-D4": 2.9, "B2GP-PLYP-D3(BJ)": 3.34}, {"member": "e⁻ + Ta(NEt2)3 → Ta(NEt2)2⁻ + NEt2", "note": "The methods disagree on the spin of Ta(NEt2)2⁻: the singlet is lower in r²SCAN-D4, by up to 0.03 eV. The relaxed Ta(NEt2)2⁻ is taken as the triplet in every method. In the reference determinant of B2GP-PLYP-D3(BJ), Ta(NEt2)2⁻ is a mixture of spins (⟨S²⟩ is 2.40, against 2.00 for a pure triplet), which makes B2GP-PLYP-D3(BJ) less sure.", "ωB97M-V": 3.53, "PBE0-D3(BJ)": 3.41, "r²SCAN-D4": 3.36, "B2GP-PLYP-D3(BJ)": 3.9}, {"member": "e⁻ + Al(NEt2)3 → Al(NEt2)2⁻ + NEt2", "ωB97M-V": 2.78, "PBE0-D3(BJ)": 2.63, "r²SCAN-D4": 2.55, "B2GP-PLYP-D3(BJ)": 2.86}, {"member": "e⁻ + Ga(NEt2)3 → Ga(NEt2)2⁻ + NEt2", "ωB97M-V": 1.53, "PBE0-D3(BJ)": 1.48, "r²SCAN-D4": 1.32, "B2GP-PLYP-D3(BJ)": 1.7}], "agreement": {"margin": 0.05, "all methods": {"on_each_member's_sign": {"agree": 5, "disagree": 0}, "on_each_pair's_order": {"agree": 10, "disagree": 0}}, "PBE0-D3(BJ) against ωB97M-V": {"on_each_member's_sign": {"agree": 5, "disagree": 0}, "on_each_pair's_order": {"agree": 10, "disagree": 0}, "mean_difference": -0.066, "mean_absolute_difference_as_percent_of_the_mean_size": 2.5, "mean_absolute_difference_in_changes_between_members_as_percent_of_their_mean_size": 8.1}, "r²SCAN-D4 against ωB97M-V": {"on_each_member's_sign": {"agree": 5, "disagree": 0}, "on_each_pair's_order": {"agree": 10, "disagree": 0}, "mean_difference": -0.15, "mean_absolute_difference_as_percent_of_the_mean_size": 5.1, "mean_absolute_difference_in_changes_between_members_as_percent_of_their_mean_size": 9.1}, "B2GP-PLYP-D3(BJ) against ωB97M-V": {"on_each_member's_sign": {"agree": 5, "disagree": 0}, "on_each_pair's_order": {"agree": 10, "disagree": 0}, "mean_difference": 0.234, "mean_absolute_difference_as_percent_of_the_mean_size": 8.0, "mean_absolute_difference_in_changes_between_members_as_percent_of_their_mean_size": 14.4}}}]}